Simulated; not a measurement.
{"formula": "MnHf3N4", "space_group": "I4/mmm", "property": "Bader charges", "method": {"name": "r²SCAN, with Bader's analysis of the density", "program": "our DFT code", "known_error": "In our tests on over 100 crystals, our DFT code's and VASP's mean charges of an element differed by 0.01 e in the median, and by about 0.3 e at most, in perchlorates, where our DFT code's match a calculation with all the electrons."}, "notes": ["A Bader charge is not an oxidation state: in a salt it's usually smaller, and in an alloy it also counts how the atoms share the space.", "Our own script averages the atoms' charges, and gives any maximum of the density on a bond between two like atoms of a non-metal or metalloid to those atoms.", "Electrons between the atoms, as in an electride, count as an atom's unless the density has a maximum there.", "The values leave out spin–orbit coupling.", "The remaining notes are on the crystal's structure and ground state.", "r²SCAN can give a metal moments that are too large, or that the real one lacks, and can choose the wrong order."], "values": {"mean_charges_e": {"Mn": 1.28, "Hf": 2.17, "N": -1.94}, "mean_basin_volumes_Å3": {"Mn": 9.3, "Hf": 10.8, "N": 12.4}}, "structure": {"cell": {"a": 4.488, "c": 9.054}, "sites": [["Mn", "2a", 0, 0, 0], ["Hf", "2b", 0, 0, 0.5], ["Hf", "4d", 0, 0.5, 0.25], ["N", "4c", 0, 0.5, 0], ["N", "4e", 0, 0, 0.2534]], "relaxed_in": "r²SCAN", "starting_structure": "a calculated one from the Alexandria database"}, "ground_state": {"method": "r²SCAN", "program": "our DFT code", "energy_above_hull_meV_per_atom": 19, "magnetic_order": "antiferromagnetic"}, "run_times": {"this_property": ["Our DFT code, r²SCAN single point with Bader charges (16 atoms, 480 k-points, spin-polarised): 54 s on 16 vCPUs (AMD EPYC)."]}}